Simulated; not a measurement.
{"defect": "a dangling bond on Si, backed by three O", "passivant": "B in place of the Si", "place": "3.2 Å into the amorphous SiO₂ from interface 2, strained Si₀.₅Ge₀.₅(001) under SiO₂", "stack": "SiO₂ on strained Si₀.₅Ge₀.₅(001)", "series": ["one dangling bond's passivants (at H113, a dangling bond on Si, backed by three O) in a stack of SiO₂ on strained Si₀.₅Ge₀.₅(001), by the passivant", "B in place of the Si on the dangling bonds in a stack of SiO₂ on strained Si₀.₅Ge₀.₅(001)", "B in place of the X (X is the site's own atom), at the dangling bond that H113 leaves in a stack of SiO₂ on Si(001) (model 3), and in stacks of the same bonding, by the channel's share of Ge"], "model": "The clean cell has 208 atoms and is 10.9 × 10.9 Å in the plane. It repeats 18 Å of Si₀.₅Ge₀.₅ and 12 Å of amorphous SiO₂, with no vacuum. In the plane the Si₀.₅Ge₀.₅ has r²SCAN's lattice constant of Si (a = 5.444 Å). The alloy is ordered, but its atoms that bond to the film's anions are all Si, and so are those that bear H. Its band edges are those of a 16-atom cell, which in r²SCAN lay within 0.06 eV (about 10% of the gap) of the mean of six random 64-atom ones. The film is one small, fully bonded network of about 2.2 g/cm³, which stands in for the glass. The channel's atoms with one, two and three bonds to O number 2, 5 and 2 at interface 1, and 2, 5 and 0 at interface 2. The cell has the bonds of a model of SiO₂ on Si(001). That is one of 48 networks that were annealed by switching bonds under a model of springs, with six H atoms on chosen sorts of site. The learned potential PET-MAD relaxed the lowest, and r²SCAN chose among eight for a low energy, a clean gap, a small field in the channel and a usual density. The cell was aged until 47 anneals and pushes with PET-MAD proposed nothing that r²SCAN put 0.01 eV lower. r²SCAN then relaxed its atoms and its period. A real interface has many local structures, and this is only one. The disorder of so small a cell leaves a built-in field of about 0.5 V/nm in the film, in HSE06, which shifts its levels with depth.", "method": "Plane-wave PAW DFT in our DFT code, with waves that fade out about a cutoff of 510 eV and end at 561, the one k-point (¼, ¼, ¼) and 0.01 eV of Gaussian smearing. The meta-GGA r²SCAN and the screened hybrid HSE06 each relaxed all the atoms, at a fixed lattice. The learned potential PET-MAD, which knows no charge, relaxed 22 starts of the bare defect and 14 with the passivant, and proposed their forms. Rough neutral single points, and then the relaxed states' orbitals, suggested which charges could be stable with the Fermi level between about -1.6 and 2.5 eV on HSE06's scale below. No charge past ±4 was tried, nor past ±2 in a cell that differs from the clean one only by an O atom or an added H. r²SCAN relaxed the likeliest forms, and any that were built by rule, with the charge +1, 0 or −1 when bare and 0 or −2 with the passivant. HSE06 relaxed the lowest of them, and further starts. Each charge's lowest state was then solved again with a free spin and a search for lower electronic states. A charge counts only if it stays at the defect, and its periodic images are removed by this study's own solution of Komsa and Pasquarello's model for layered dielectrics. The single points are only of the charges that HSE06 holds. So small a cell can't show a shallow level. A layer's band edges are calculated apart, in the same functional on a k-mesh, and lined up by the potential at its inner atoms. They are the bulk material's, and lack a thin layer's confinement, though a monolayer's are those of the lone sheet. A crystal's have r²SCAN's shift from spin–orbit coupling, which nothing else has, and a glass's lie in the tails of its bands. No energy has vibrations or temperature.", "known_errors": "Against 10 measured activation energies of H₂'s reaction with dangling bonds and of the H's loss, with zero-point terms, HSE06 was 0.35 eV off on average (16% of their size). That missed our marks, but beat predicting no change between like cases. The others' mean misses were: HISS 0.36 eV (17%), r²SCAN 0.39 eV (18%). At the Si and Ge of a channel, its barriers counted from H₂ in the gas were on average 0.33 eV too low (21%), and its energies to free an H atom 0.48 eV too high (18%). Some of the measured barriers count from H₂ dissolved in the oxide, which could move that first error by 0.1 eV (6%) either way. Those are all in Si, SiGe, SiC or SiO₂, and no other material's, passivant's or step's energy was checked. r²SCAN's anharmonic X–H stretches were on average 2.6% from 12 measured ones, some of them on free surfaces. That failed our check, as it did no better between like cases than predicting no change. Against 10 measured levels of dangling bonds at Si and SiC under SiO₂, HSE06 was 0.58 eV off on average (28% of the gap). That failed our check, as it did no better between like cases than predicting no change. On Si its +1/0 levels were on average 0.31 eV too low (28%), and its 0/−1 levels 0.13 eV too high (12%). On SiC those of a C adatom over a second-layer C, which may not be the measured centre, were 2.01 eV too high (62%). Against 46 measured levels of main-group defects in bulk crystals, placed in the middle of such stacks' channels, HSE06 gave a value for 43, and was 0.13 eV off on average (7% of the gap). That missed our marks, but beat predicting no change between like cases. Against 24 measured levels of transition metals placed likewise, HSE06 was 0.18 eV off on average (13% of the gap). That passed our check. Against 9 measured levels in insulators, which are less surely assigned, HSE06 gave a value for 7, and was 0.54 eV off on average (8% of the insulator's calculated gap), mostly too low. That missed our marks, but beat predicting no change between like cases. Against 36 measured valence offsets at insulators, HSE06 was 0.73 eV off on average (36% of their size), mostly too low. That missed our marks, but beat predicting no change between like cases. HSE06's isotropic hyperfine couplings were a median of 22% from 9 measured ones. That missed our marks, but beat predicting no change between like cases. This stack's HSE06 barrier for electrons from Si₀.₅Ge₀.₅ into amorphous SiO₂, as a mean over its interfaces, is 0.70 eV (23%) under one laboratory's measurement. A 4×4 k-mesh moved r²SCAN's formation energies of seven defects by up to 0.03 eV (about 1%) in a stack on Si that is 12 Å wide, and a Si vacancy's by 0.18 eV (about 5%) in one of 11 Å. The search for forms had one round unless the method says two, and it can miss a lower one, above all in a glass. After one round, a harder search put some charge over 0.1 eV lower in r²SCAN in 18 of 70 random defects, by 0.55 eV on average (19% of those formation energies) and up to 1.3. After two, a third round did so in 8 of 50 others, by 0.47 eV on average (23% of those formation energies) and up to 1.0. A state with fewer than two unpaired electrons had our DFT code's light search for lower electronic states, and its standard one lowered none of 180 such states. In 139 defects, VASP's r²SCAN levels on the same structures differed by 0.02 eV on average (0.8% of the first layer's HSE06 gap). In 73 cases drawn at random, a wider search from another seed found a passivated form over 0.1 eV lower in r²SCAN for 21, by up to 3.44 eV (74% of its binding energy). In 69 cases, VASP's r²SCAN binding energy on the same structures differed by 0.03 eV on average (0.5%).", "notes": ["Bare: The defect may have further levels in its own layer's wider gap, since a charge whose orbital lies in the bands of Si₀.₅Ge₀.₅ can't be kept on it here.", "Bare: At a level outside the gap of Si₀.₅Ge₀.₅, one of the two charges would in time give its carrier to those bands. It stays at the defect here, since this thin cell's gap is wider or its own atoms hold it.", "With the passivant: Other charges were tried only in r²SCAN, which gave none that HSE06 took up. This cell can't show a shallow level.", "With the passivant: The defect may have further levels in its own layer's wider gap, since a charge whose orbital lies in the bands of Si₀.₅Ge₀.₅ can't be kept on it here."], "conventions": "Edges, levels and orbitals count from each functional's own valence edge of Si₀.₅Ge₀.₅, where that layer comes nearest to the bare defect. A built-in field makes that edge vary with depth, which moves any energy that changes the charge. A binding energy is what it takes to remove the passivant, and a reaction energy is negative where passivation gives energy off. A solid element has its r²SCAN structure, a dense k-mesh, and no spin unless it's Cr, Mn, Fe, Co or Ni. An energy at an edge or at mid-gap has the Fermi level there in Si₀.₅Ge₀.₅, and each defect in its lowest held charge. Atoms keep their numbers in the clean stack, added ones follow those, and z runs across the layers. Each near atom is at its periodic image nearest the defect, so a bond may cross the cell's edge. An IAO charge is an atom's charge in our DFT code's intrinsic atomic orbitals.", "band_edges_eV": {"HSE06": {"Si₀.₅Ge₀.₅": {"valence": 0.0, "conduction": 0.74}, "amorphous SiO₂": {"valence": -4.48, "conduction": 2.99}}, "HISS": {"Si₀.₅Ge₀.₅": {"valence": 0.0, "conduction": 0.98}, "amorphous SiO₂": {"valence": -5.02, "conduction": 3.53}}, "TASK": {"Si₀.₅Ge₀.₅": {"valence": 0.0, "conduction": 0.72}, "amorphous SiO₂": {"valence": -4.24, "conduction": 4.25}}, "r²SCAN": {"Si₀.₅Ge₀.₅": {"valence": 0.0, "conduction": 0.42}, "amorphous SiO₂": {"valence": -3.85, "conduction": 2.51}}, "G₀W₀ from HSE06, in the bulk crystal, on HSE06's scale, with no like correction to the defect's levels": {"known_error": "G₀W₀'s edges aren't shown to be better than the hybrids'. It has no vertex terms or vibrations, its gap of Si is 1.41 eV, or 26% over the 1.12 measured at room temperature, and a start from r²SCAN made seven crystals' gaps 6 to 15% narrower.", "Si₀.₅Ge₀.₅": {"valence": -0.55, "conduction": 0.43}}}, "reaction_energy_at_mid-gap_eV": {"exchanging atoms with α-rhombohedral B and Si": {"HSE06": -1.14, "HISS": -1.0, "r²SCAN": -0.96}}, "effect on the gap of Si₀.₅Ge₀.₅": {"bare, it is neutral across the gap; with the passivant, it is neutral across the gap": ["HSE06", "HISS", "r²SCAN"]}, "lowest_held_charges_as_the_Fermi_level_rises_through_that_gap": {"bare": {"HSE06": ["0"], "HISS": ["0"], "TASK": ["0"], "r²SCAN": ["0"]}, "passivated": {"HSE06": ["0"], "HISS": ["0"], "r²SCAN": ["0"]}}, "charge_transition_levels_eV": {"bare": {"+1/0": {"HSE06": -0.44, "HISS": -0.28, "TASK": -0.66, "r²SCAN": -0.76}, "0/−1": {"HSE06": 0.96, "HISS": 1.35, "TASK": 1.12, "r²SCAN": 0.74}}, "passivated": "No deep level was found."}, "agreement_of_the_functionals": {"all_give_the_reaction_with_the_elements_one_sign": true, "all_give_one_effect_on_the_gap": true}, "bare_at_mid-gap_in_HSE06": [{"charge": "0", "net_spin_moment_mu_B": 1, "atoms": [{"atom": "Si112", "bonds_angstrom": {"O195": 1.63, "O199": 1.636, "O151": 1.637}, "bond_angles_degrees": [106.3, 109.7, 111.7], "iao_charge": 1.4, "iao_charge_in_the_clean_stack": 1.59}], "largest_move_of_a_host_atom_angstrom": {"within 5 Å": 1.03, "beyond": 0.07}, "hirshfeld_spins": {"Si112": 0.63}, "hyperfine_couplings_MHz": [{"atom": "Si112", "isotope": "Si-29", "isotropic": -1135.4, "principal_values": [-1249.5, -1078.5, -1078.2]}, {"atom": "O151", "isotope": "O-17", "isotropic": -72.7, "principal_values": [-92.8, -63.1, -62.2]}, {"atom": "O199", "isotope": "O-17", "isotropic": -67.7, "principal_values": [-91.0, -56.7, -55.4]}, {"atom": "O195", "isotope": "O-17", "isotropic": -53.9, "principal_values": [-80.0, -41.4, -40.3]}], "localised_orbitals": [{"eV": -1.24, "spin": "up", "filling": 1.0, "share_on_the_near_atoms": 0.64, "largest_shares": {"Si112": 0.37, "O195": 0.07, "O199": 0.06}}], "included_correction_for_periodic_images_eV": 0.0}], "passivated_in_HSE06": [{"charge": "0", "net_spin_moment_mu_B": 0, "atoms": [{"atom": "B209", "bonds_angstrom": {"O195": 1.366, "O199": 1.373, "O151": 1.379}, "bond_angles_degrees": [118.5, 120.1, 121.4], "iao_charge": 0.74}], "new_bonds_angstrom": {"O151–B209": 1.38, "O195–B209": 1.37, "O199–B209": 1.37}, "largest_move_of_a_host_atom_angstrom": {"within 5 Å": 0.26, "beyond": 0.12}, "included_correction_for_periodic_images_eV": 0.0, "near_atoms_angstrom": {"B209": [0.0, 0.0, 0.0], "O195": [-0.42, -0.3, -1.27], "O199": [-0.75, 0.83, 0.8], "O151": [1.19, -0.53, 0.44], "Si130": [2.51, -1.28, -0.17], "Si121": [-1.21, -0.87, -2.54], "Si129": [-1.65, 1.67, 1.86], "O164": [2.06, -2.39, -1.25], "O143": [3.43, -0.12, -0.84], "O160": [-0.51, -2.29, 2.7], "O176": [-2.72, -1.17, -2.13], "O185": [-2.75, 0.69, 2.55], "O154": [-0.76, 2.15, 3.12], "O147": [-0.57, -2.24, -3.11], "O145": [-1.15, 0.2, -3.75], "O205": [1.52, -0.71, 3.57], "O189": [-2.35, 2.99, 1.2]}}], "charges_tried_and_not_held_with_the_passivant": {"r²SCAN": {"−2": "an electron lay in the stack's own empty states, wholly or in part"}}, "run_times": ["r²SCAN relaxation in our DFT code, 9 runs (207 to 208 atoms): 57 to 346 s each on 16 vCPUs (AMD EPYC, Intel Xeon).", "search of the defect's forms with the learned potential PET-MAD, 2 runs (207 atoms): 172 to 403 s each on 16 vCPUs (AMD EPYC).", "r²SCAN single point with a search for lower states in our DFT code, 4 runs (207 to 208 atoms): 107 to 174 s each on 16 vCPUs (AMD EPYC, Intel Xeon).", "r²SCAN rough single points on the proposed forms in our DFT code, 4 runs (207 atoms): 37 to 359 s each on 16 vCPUs (AMD EPYC, Intel Xeon, Intel Xeon 6975P-C).", "HSE06 relaxation in our DFT code (208 atoms): 292 s on 16 vCPUs (AMD EPYC).", "HSE06 single point with a search for lower states in our DFT code, 4 runs (207 to 208 atoms): 31 to 37 s each on one H200.", "HSE06 relaxation in our DFT code, 3 runs (207 atoms): 14 to 21 s each on one H200.", "HISS single point with a search for lower states in our DFT code, 3 runs (207 atoms): 53 to 61 s each on one H200.", "HISS single point with a search for lower states in our DFT code, 2 runs (207 to 208 atoms): 48 to 64 s each on one H100.", "TASK single point with a search for lower states in our DFT code, 4 runs (207 to 208 atoms): 99 to 246 s each on 16 vCPUs (AMD EPYC, Intel Xeon).", "r²SCAN relaxation in our DFT code, 3 runs (207 atoms): 14 to 21 s each on one H100.", "r²SCAN single point with a search for lower states in our DFT code (207 atoms): 12 s on one H100.", "HSE06 relaxation in our DFT code (207 atoms): 14 s on one H100.", "HSE06 single point with a search for lower states in our DFT code (207 atoms): 34 s on one H100."]}